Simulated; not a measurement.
{"material": "amorphous SiO₂/largely crystalline HfO₂ with an oxide layer of 50% B and 50% Ce", "family": "dipole layers between amorphous silica and largely crystalline hafnia", "design": {"dopant": "B", "codopant": "Ce", "share": 50}, "added_cations_1e14_per_cm2": {"B": 3.63, "Ce": 3.63}, "method": "Learned potentials made this structure. NEP89 quenched the two films, and PET-MAD relaxed them, and then, with every mass set to 25 u, melted the middle of the stack at 5000 K, held it at 3200 K for 4.5 ps, cooled it to 1400 K in 9 ps and then to 100 K, and relaxed it. r²SCAN at 500 eV (PAW, Γ point, dipole correction) then relaxed it for up to 12 steps, towards 0.12 eV/Å. Atoms tagged 0 stayed where the potentials put them, and those tagged 2 moved as one body. The undoped stacks' and crystalline oxides' values were calculated beforehand in the DFT code, with the same PAW files. A threshold shift is the vacuum step of a blank, which is the same stack with a layer of HfO₂, less this stack's.", "check_against_measurements": "This method missed its check: for six elements, differences between mean shifts were 0.32 V off, where 0.25 was allowed and predicting no change gives 0.44. That supports a large change's direction, and not its size. The other quantities are unchecked. No measured shift was compared for B. No measured shift was compared for Ce.", "limits": "There is no silicon channel, gate metal or fixed charge, and the layer was put at the interface by hand. The potentials have no explicit long-range electrostatics. PET-MAD's energies favour large dipoles more than r²SCAN's do, so it probably exaggerates differences between layers. The slab's free faces can set its gap. The melt's height is fixed by an assumed volume for each oxide, which the added thickness mostly repeats.", "note": "This is one small glass. Its step scatters from glass to glass by 0.6 to 1.2 V, depending on the layer, so only the mean of many is a prediction. A state's shares are as the DFT code divides it among the atoms, and another division would give other shares.", "zero_of_the_shifts": "The blank only adds HfO₂ to HfO₂, which should shift nothing, yet its vacuum step lies 0.26 ± 0.05 V from that of the stack with no layer, for an unknown cause. So the zero of these shifts is unsure by about that much, and those from the blank were mostly more negative than the measured ones.", "threshold_shift_of_all_cells_V": {"mean": -0.518, "standard_error": 0.064, "cells": 124, "mean_from_the_stack_with_no_layer": -0.257}, "r2SCAN": {"vacuum_step_hafnia_less_silica_eV": -0.486, "slab_gap_eV": 1.093, "highest_filled_state_shares": {"O": 0.95, "Si": 0.0, "Hf": 0.05, "B": 0.0, "Ce": 0.0}, "lowest_empty_state_shares": {"O": 0.04, "Si": 0.0, "Hf": 0.0, "B": 0.0, "Ce": 0.96}, "threshold_shift_V": -0.659, "largest_force_left_eV_per_angstrom": 0.067, "dopants": {"B": {"effective_coordination_number": 2.98, "oxygen_bond_angstrom": 1.379, "share_of_its_oxygens_on_Si": 0.17, "share_of_its_oxygens_on_Hf": 0.75}, "Ce": {"effective_coordination_number": 4.49, "oxygen_bond_angstrom": 2.207, "share_of_its_oxygens_on_Si": 0.43, "share_of_its_oxygens_on_Hf": 0.67}}, "Si_O_Si_bridges": 41, "oxygens_on_one_Si": 14, "O_O_bonds": 0}, "structure_from_the_learned_potentials": {"cell_angstrom": [10.5, 10.5, 29.0], "elements": "O O O O O O O O O Si O O Si Si O Si Si Si O O O O O O O Si O O O O O Si O O O O O O O O O O Si Si Si O Si O O O Si O O O Si Si O O Si Si Si O Si O Si Si O O Si O Si Si O Hf O O Hf Hf Hf O O Hf Hf O O O O Hf O O O O Hf Hf Hf Hf Hf O O O O Hf Hf O O O Hf O Hf O O O Hf Hf O O Hf O O Hf O Hf O O O Hf Hf O O O O O O Hf O O O O O O O O O O B O Ce Ce O B O O O O Ce O O Ce O O O O O B B O", "tags": "0110111011010100010100100010011100100001110011011111110100010000010011112111221212211112112211111122211222221222112122222212122111112212221211111111111111111111111111", "positions_angstrom": [[2.528, 2.356, 7.803], [2.679, 7.666, 11.26], [9.197, 2.77, 11.75], [9.384, 2.866, 5.53], [0.984, 9.245, 9.996], [0.354, 4.683, 11.926], [8.924, 8.581, 10.441], [5.701, 1.542, 8.188], [8.812, 3.751, 17.88], [1.664, 7.749, 9.983], [9.777, 0.232, 5.8], [0.466, 6.716, 10.344], [1.121, 2.605, 8.577], [7.594, 2.713, 11.973], [4.651, 5.591, 5.26], [5.046, 5.304, 8.414], [5.757, 1.38, 6.575], [9.884, 9.674, 9.809], [10.267, 6.33, 7.615], [6.788, 4.063, 12.297], [6.161, 8.542, 7.918], [0.676, 4.146, 8.42], [3.086, 0.028, 11.553], [8.3, 8.687, 6.248], [2.06, 7.514, 8.401], [2.782, 2.344, 6.184], [9.88, 0.424, 10.799], [6.246, 7.569, 5.475], [6.214, 5.723, 7.382], [4.503, 1.607, 10.325], [0.864, 2.569, 10.227], [10.425, 6.251, 11.826], [2.756, 3.814, 5.496], [6.211, 10.37, 6.101], [7.0, 2.185, 10.534], [10.495, 1.789, 7.735], [9.468, 9.701, 8.254], [2.093, 6.323, 6.091], [4.251, 1.66, 5.962], [4.547, 9.31, 9.72], [4.016, 2.762, 14.099], [6.614, 7.614, 10.491], [6.706, 8.83, 6.421], [8.045, 3.649, 6.116], [4.502, 0.044, 10.803], [1.613, 9.828, 17.61], [3.29, 5.213, 6.079], [5.891, 10.262, 11.588], [1.537, 1.93, 13.478], [4.707, 6.67, 9.211], [10.21, 3.643, 10.886], [5.448, 3.997, 9.316], [6.908, 3.347, 15.51], [8.835, 6.625, 12.0], [1.117, 7.121, 7.13], [7.938, 2.145, 14.986], [1.428, 1.684, 5.535], [7.371, 4.934, 5.288], [9.78, 4.975, 8.382], [2.632, 2.125, 14.657], [6.162, 5.963, 5.777], [6.855, 2.518, 6.14], [9.676, 9.382, 6.683], [8.59, 4.231, 7.556], [10.389, 1.69, 6.104], [5.541, 8.067, 9.348], [3.717, 4.89, 7.609], [0.492, 8.458, 6.438], [2.325, 7.614, 12.908], [9.312, 4.63, 9.906], [5.697, 2.4, 9.574], [7.908, 7.867, 11.44], [3.364, 9.047, 23.74], [1.455, 5.706, 19.566], [10.15, 5.143, 20.114], [6.867, 2.53, 19.226], [1.615, 2.646, 23.31], [1.616, 7.896, 23.307], [0.052, 3.682, 16.658], [6.867, 6.606, 23.676], [4.973, 4.557, 18.37], [3.364, 5.232, 22.209], [5.115, 7.895, 23.308], [1.67, 4.461, 17.998], [10.346, 2.647, 20.19], [5.062, 2.118, 17.336], [7.011, 5.772, 17.398], [10.369, 10.482, 22.209], [7.387, 8.769, 12.689], [3.189, 0.226, 20.072], [10.363, 3.797, 23.733], [5.114, 9.362, 21.92], [1.391, 1.653, 19.593], [3.458, 3.67, 17.356], [4.992, 1.229, 19.301], [1.896, 9.38, 15.576], [4.717, 7.03, 15.564], [8.053, 9.524, 18.296], [10.366, 6.608, 23.676], [3.366, 1.357, 23.682], [1.616, 4.111, 21.918], [6.686, 3.77, 17.546], [5.298, 6.22, 19.538], [8.617, 9.366, 21.916], [1.617, 1.384, 21.728], [8.618, 6.637, 21.722], [8.615, 2.644, 23.303], [10.366, 9.049, 23.734], [8.649, 3.521, 19.885], [6.862, 3.795, 23.729], [5.112, 1.383, 21.722], [6.866, 1.356, 23.673], [7.578, 7.626, 17.325], [1.857, 9.112, 19.427], [5.115, 6.634, 21.724], [10.347, 5.577, 16.173], [5.113, 2.645, 23.303], [8.614, 4.114, 21.915], [8.621, 1.386, 21.72], [10.365, 5.231, 22.208], [1.618, 6.633, 21.724], [6.865, 10.479, 22.207], [1.019, 7.43, 18.918], [3.365, 3.798, 23.735], [6.385, 8.382, 15.984], [6.864, 5.231, 22.208], [3.365, 10.48, 22.213], [9.434, 7.747, 16.633], [3.768, 8.249, 19.551], [0.337, 10.402, 19.925], [3.409, 5.505, 20.116], [3.235, 2.473, 19.061], [1.618, 9.36, 21.916], [8.616, 7.898, 23.304], [6.938, 5.139, 20.108], [3.365, 6.606, 23.68], [10.366, 1.356, 23.679], [5.113, 4.112, 21.913], [6.595, 10.374, 20.021], [6.866, 9.047, 23.733], [2.024, 3.11, 15.834], [9.458, 2.608, 15.344], [7.628, 0.835, 15.912], [3.49, 6.921, 13.776], [7.112, 9.331, 19.301], [0.427, 1.872, 17.753], [5.384, 4.398, 13.9], [9.731, 0.14, 17.115], [0.837, 6.921, 12.96], [0.002, 6.942, 16.212], [3.829, 8.828, 15.73], [4.241, 5.033, 15.934], [1.926, 9.116, 13.472], [7.552, 1.862, 13.404], [5.341, 10.476, 15.835], [4.857, 9.868, 18.092], [5.744, 10.038, 13.88], [1.139, 0.429, 12.093], [3.036, 0.716, 15.366], [6.715, 7.991, 19.327], [6.067, 6.22, 14.338], [4.773, 7.363, 17.736], [1.166, 7.546, 15.863], [4.478, 8.555, 18.43], [6.356, 9.679, 12.732], [0.086, 10.328, 15.359]]}, "structure_after_r2SCAN": {"cell_angstrom": [10.5, 10.5, 29.0], "elements": "O O O O O O O O O Si O O Si Si O Si Si Si O O O O O O O Si O O O O O Si O O O O O O O O O O Si Si Si O Si O O O Si O O O Si Si O O Si Si Si O Si O Si Si O O Si O Si Si O Hf O O Hf Hf Hf O O Hf Hf O O O O Hf O O O O Hf Hf Hf Hf Hf O O O O Hf Hf O O O Hf O Hf O O O Hf Hf O O Hf O O Hf O Hf O O O Hf Hf O O O O O O Hf O O O O O O O O O O B O Ce Ce O B O O O O Ce O O Ce O O O O O B B O", "tags": "0110111011010100010100100010011100100001110011011111110100010000010011112111221212211112112211111122211222221222112122222212122111112212221211111111111111111111111111", "positions_angstrom": [[2.528, 2.356, 7.803], [2.627, 7.667, 11.241], [9.088, 2.82, 11.735], [9.384, 2.866, 5.53], [0.94, 9.254, 9.997], [0.306, 4.701, 11.914], [8.888, 8.619, 10.454], [5.701, 1.542, 8.188], [8.262, 4.128, 17.586], [1.616, 7.757, 9.969], [9.777, 0.232, 5.8], [0.407, 6.731, 10.317], [1.121, 2.605, 8.577], [7.472, 2.815, 11.907], [4.651, 5.591, 5.26], [5.046, 5.304, 8.414], [5.757, 1.38, 6.575], [9.85, 9.691, 9.805], [10.267, 6.33, 7.615], [6.667, 4.17, 12.199], [6.161, 8.542, 7.918], [0.676, 4.146, 8.42], [3.027, 0.048, 11.526], [8.3, 8.687, 6.248], [2.06, 7.514, 8.401], [2.782, 2.344, 6.184], [9.84, 0.474, 10.743], [6.246, 7.569, 5.475], [6.214, 5.723, 7.382], [4.428, 1.622, 10.276], [0.826, 2.573, 10.225], [10.348, 6.259, 11.794], [2.756, 3.814, 5.496], [6.211, 10.37, 6.101], [6.948, 2.206, 10.486], [10.495, 1.789, 7.735], [9.468, 9.701, 8.254], [2.093, 6.323, 6.091], [4.251, 1.66, 5.962], [4.474, 9.312, 9.674], [3.721, 3.065, 13.844], [6.565, 7.656, 10.495], [6.706, 8.83, 6.421], [8.045, 3.649, 6.116], [4.427, 0.057, 10.754], [1.268, 10.134, 17.408], [3.29, 5.213, 6.079], [5.843, 10.276, 11.495], [1.292, 2.186, 13.213], [4.698, 6.667, 9.212], [10.162, 3.638, 10.896], [5.411, 3.998, 9.304], [6.497, 3.544, 15.254], [8.762, 6.642, 11.972], [1.117, 7.121, 7.13], [7.613, 2.404, 14.826], [1.428, 1.684, 5.535], [7.371, 4.934, 5.288], [9.78, 4.975, 8.382], [2.347, 2.439, 14.426], [6.162, 5.963, 5.777], [6.855, 2.518, 6.14], [9.676, 9.382, 6.683], [8.59, 4.231, 7.556], [10.389, 1.69, 6.104], [5.502, 8.084, 9.336], [3.717, 4.89, 7.609], [0.492, 8.458, 6.438], [2.208, 7.669, 12.868], [9.295, 4.637, 9.896], [5.644, 2.404, 9.553], [7.858, 7.908, 11.443], [2.8, 9.478, 23.476], [0.9, 6.049, 19.308], [9.569, 5.559, 19.833], [6.3, 2.961, 18.954], [1.051, 3.078, 23.046], [1.051, 8.326, 23.044], [-0.438, 4.039, 16.47], [6.302, 7.037, 23.413], [4.451, 4.944, 18.201], [2.8, 5.662, 21.946], [4.551, 8.326, 23.045], [1.18, 4.776, 17.761], [9.801, 3.048, 19.849], [4.563, 2.48, 17.084], [6.436, 6.202, 17.005], [9.804, 10.913, 21.945], [7.36, 8.861, 12.666], [2.652, 0.618, 19.825], [9.798, 4.228, 23.47], [4.549, 9.793, 21.657], [0.88, 2.046, 19.335], [3.008, 4.001, 17.137], [4.493, 1.629, 19.063], [1.675, 9.616, 15.455], [4.649, 7.253, 15.494], [7.7, 9.904, 18.163], [9.802, 7.039, 23.412], [2.802, 1.788, 23.419], [1.051, 4.542, 21.654], [6.121, 4.176, 17.218], [4.716, 6.618, 19.328], [8.053, 9.797, 21.653], [1.053, 1.815, 21.464], [8.054, 7.068, 21.458], [8.051, 3.076, 23.039], [9.802, 9.48, 23.47], [8.088, 3.928, 19.625], [6.298, 4.226, 23.466], [4.547, 1.814, 21.458], [6.302, 1.787, 23.41], [7.327, 7.928, 17.279], [1.372, 9.464, 19.271], [4.551, 7.065, 21.461], [9.894, 5.969, 16.039], [4.549, 3.076, 23.04], [8.05, 4.545, 21.651], [8.056, 1.817, 21.457], [9.8, 5.662, 21.944], [1.053, 7.064, 21.461], [6.301, 10.91, 21.944], [0.551, 7.796, 18.676], [2.801, 4.229, 23.472], [6.159, 8.718, 15.984], [6.3, 5.662, 21.944], [2.801, 10.911, 21.95], [9.168, 8.208, 16.513], [3.297, 8.651, 19.37], [-0.165, 10.792, 19.602], [2.834, 5.902, 19.87], [2.754, 2.85, 18.835], [1.054, 9.79, 21.652], [8.052, 8.329, 23.041], [6.408, 5.584, 19.836], [2.8, 7.037, 23.416], [9.801, 1.787, 23.416], [4.548, 4.543, 21.65], [6.093, 10.776, 19.752], [6.301, 9.478, 23.47], [1.681, 3.414, 15.577], [9.103, 2.98, 15.081], [7.364, 1.123, 15.813], [3.362, 6.98, 13.744], [6.672, 9.728, 19.081], [-0.027, 2.192, 17.46], [5.09, 4.731, 13.609], [9.409, 0.358, 16.844], [0.742, 6.953, 12.926], [-0.326, 7.313, 16.084], [3.635, 9.07, 15.455], [4.154, 5.192, 15.755], [1.767, 9.177, 13.361], [7.32, 1.931, 13.286], [5.026, 10.771, 15.635], [4.361, 10.238, 17.849], [5.662, 10.144, 13.784], [1.05, 0.478, 12.079], [2.741, 0.986, 15.087], [6.251, 8.394, 19.099], [5.927, 6.475, 14.172], [4.24, 7.737, 17.552], [0.884, 7.816, 15.74], [3.987, 8.946, 18.23], [6.31, 9.755, 12.667], [-0.102, 10.581, 15.092]]}, "run_times": ["melt and quench of 2 cells with the learned potential PET-MAD, 64 runs (166 atoms): 3,548 to 6,232 s each on 4 vCPUs (AMD EPYC, Intel Xeon).", "r²SCAN relaxation, 127 runs (166 atoms): 503 to 9,206 s each on 16 vCPUs (AMD EPYC, Intel Xeon).", "HSE06 single point, 4 runs (166 atoms): 653 to 1,732 s each on 16 vCPUs (AMD EPYC, Intel Xeon)."]}